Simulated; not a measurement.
{"fragment": "ring-C6", "formula": "C6", "abbreviations": {"ring-C6": "a ring of bare carbon atoms, C6"}, "face": "Al₃Ta(110)", "about": "Part of a survey of atoms and small clusters of C, B, Si and P, some with N or O, which a precursor or co-reactant might leave in the thermal atomic layer deposition of Al3Ta on itself. The slab was cut from the crystal at rev-vdW-DF2's lattice (a = 3.846, c = 8.550 Å), and is 8.1 Å thick, with its lowest 57% of atoms held and Al outermost. In rev-vdW-DF2 it had the lowest surface energy of 23 endings of 9 low-index faces that aren't polar, each in its smallest cell, at chemical potentials midway between those of the film's equilibria with its two neighbouring solids. In rev-vdW-DF2's tests of this slab with Cl, CO and an adatom, a finer k-mesh than the energies' moved an energy of adsorption by up to 0.01 eV (0.7%), a wider cell (where the site was the same) by 0.01 eV (0.6%), and more held layers by 0.04 eV (2.3%), where the percentages are of those energies' mean size.", "method": "Plane-wave PAW DFT. rev-vdW-DF2 made the structures and vibrations, from starts that learned potentials proposed, and r²SCAN+rVV10, optB88-vdW and RPBE are single points on those structures. optB88-vdW is close kin to rev-vdW-DF2, so their agreement shows little, and RPBE has no dispersion, so it binds large fragments too weakly. A star marks what is adsorbed. Each fragment is alone in its cell on a clean face, where a film that grows is crowded and rough. Energies are electronic, with no zero-point energy unless they say so. The slab is Al66Ta18, with its lowest 48 atoms held, in a cell of 1.40 nm² by 22.5 Å, with a dipole correction. Its k-mesh is 2×2 shifted for structures and 3×3 for energies, which are extrapolated from a Gaussian smearing of 0.2 eV. Each energy had a search for lower electronic states. rev-vdW-DF2's also tested for a magnet, and the other methods have spin only where it found one. Free molecules and solids were relaxed in rev-vdW-DF2 too, in cells and meshes of their own, and each method has one cutoff for them and the slab. Atoms count as bonded within 1.22 times the sum of their covalent radii plus 0.1 Å, and hollows of different stacking aren't told apart. Wavenumbers are with the slab held still, so by the reduced mass the stretch of a bond to one of its atoms is too low, by up to about half where that atom is much the lighter.", "search": "The learned potential PET-MAD relaxed 112 starts, which were made by docking it at random sites. It then tried 96 changes to the lowest. Another learned potential relaxed 144 more starts. DFT relaxed 3 of the proposed structures.", "known_errors": ["Against 9 binding energies of H, O and small molecules on Ru, Rh and Ir, derived from measurements, the mean absolute error was 0.33 eV (29% of the mean size) in rev-vdW-DF2, 0.49 (43%) in r²SCAN+rVV10, 0.33 (29%) in optB88-vdW and 0.29 (25%) in RPBE. In rev-vdW-DF2, all of them were too strong. RPBE's error is mostly that of NH₃ and two alkanes, which it binds too weakly or not at all. In rev-vdW-DF2, 7 differences between them of over 0.2 eV (0.61 on average) were 25% off, and 100% had the right sign. So rev-vdW-DF2 missed our pass mark (0.2 eV and 25%, with differences under 50% off and 85% right in sign). Trends between faces are barely tested. No measured case had a halogen, a precursor or a large ligand, or was on Mo or a compound.", "No measured case had B, Si, P, a bare cluster or a C–C scission, and the error in an energy of formation grows with each atom.", "A random 75 early fragments were searched again, about three times as hard and from another seed. In rev-vdW-DF2 that found a state over 0.1 eV lower (3% of a mean formation energy) in 6 of them, by at most 0.8 eV. The larger ones among them had had about 50 to 65 starts on PET-MAD, where later ones have 112."], "first_starts_that_became_something_else_on_PET-MAD": {"[C]1[C][C]2[C][C]2[C]1*": 1}, "formation_energy_eV": {"reaction": "6 CH4(g) → ring-C6* + 12 H2(g)", "rev-vdW-DF2": 11.85, "r²SCAN+rVV10": 13.43, "optB88-vdW": 11.64, "RPBE": 14.05, "range": "2.41 eV, 19% of their mean size (1.79 eV without RPBE)", "signs": "agree"}, "formation_energy_per_atom_eV": {"rev-vdW-DF2": 1.98, "r²SCAN+rVV10": 2.24, "optB88-vdW": 1.94, "RPBE": 2.34}, "in_rev-vdW-DF2": {"bonded": "C to 1 Al and 1 Ta (×6)", "bonds_to_the_slab_Å": {"C1–Al(s)": [1.91], "C1–Ta(s)": [2.45], "C2–Al(s)": [1.91], "C2–Ta(s)": [2.44], "C3–Al(s)": [2.02], "C3–Ta(s)": [2.36], "C4–Al(s)": [1.91], "C4–Ta(s)": [2.45], "C5–Al(s)": [1.91], "C5–Ta(s)": [2.45], "C6–Al(s)": [2.02], "C6–Ta(s)": [2.36]}, "own_bonds_Å": {"C1–C2": 1.43, "C2–C3": 1.43, "C3–C4": 1.43, "C4–C5": 1.43, "C1–C6": 1.43, "C5–C6": 1.43}, "bader_charge_e": "not given, as its basins were doubtful", "work_function_eV": {"clean": 4.01, "with_it": 3.98}, "d_band_centre_of_the_bonded_atoms_when_clean_eV": 0.47, "largest_move_of_a_slab_atom_Å": 0.75, "wavenumbers_cm-1": "221 293 328 333 412 449 465 501 681 682 780 1018 1034 1127 1131 1272 1291 1292", "poses_and_their_eV_above_it_on_the_structures_mesh": [["C to 1 Al and 1 Ta (×6)", 0.0], ["C to 2 Al and 1 Ta; C to 3 Al and 1 Ta (×2); C to 1 Al and 1 Ta (×3)", 0.03], ["C to 1 Al (×2); C to 1 Al and 1 Ta (×2); C to 2 Al (×2)", 0.46]], "structure_Å": "C1 0.00 0.00 0.97; C2 1.42 0.00 0.97; C3 2.17 1.22 0.83; C4 1.42 2.43 0.98; C5 0.00 2.42 0.97; C6 -0.75 1.21 0.83; Ta(s) 0.71 1.21 -1.03; Al(s) -0.91 -1.54 0.32; Al(s) 2.33 -1.54 0.31; Al(s) 3.52 1.22 -0.67; Al(s) 2.33 3.97 0.32; Al(s) -0.91 3.96 0.31; Al(s) -2.10 1.21 -0.67"}, "run_times": ["a search for a fragment's poses with the learned potential PET-MAD (90 atoms): 1,075 s on 16 vCPUs (Intel Xeon).", "relaxations with a learned potential, and not DFT (90 atoms): 7 s on one shared H100.", "rev-vdW-DF2 relaxation of a slab, 4 runs (84 to 90 atoms): 35 to 159 s each on 16 vCPUs (AMD EPYC, Intel Xeon).", "rev-vdW-DF2 single point on a slab, with a search for lower electronic states, 4 runs (84 to 90 atoms): 15 to 761 s each on 16 vCPUs (AMD EPYC, Intel Xeon).", "r²SCAN+rVV10 single point on a slab, with a search for lower electronic states, 2 runs (84 to 90 atoms): 89 to 145 s each on 16 vCPUs (AMD EPYC).", "optB88-vdW single point on a slab, with a search for lower electronic states, 2 runs (84 to 90 atoms): 43 to 100 s each on 16 vCPUs (AMD EPYC, Intel Xeon).", "RPBE single point on a slab, with a search for lower electronic states, 2 runs (84 to 90 atoms): 25 to 44 s each on 16 vCPUs (AMD EPYC).", "rev-vdW-DF2 force constants of an adsorbate by finite differences in the DFT code (90 atoms): 456 s on 16 vCPUs (AMD EPYC)."]}